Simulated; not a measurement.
{"formula": "BaCa(BO3)F", "space_group": "Cm", "property": "surface energy and band edges", "of": {"face": "(1 1 1)", "terminations": ["Ba, with F at 0.11 Å beneath it as cut", "O, with CaBO at 0.51 Å beneath it as cut"]}, "method": {"name": "r²SCAN on a slab", "program": "dft"}, "notes": ["The cut breaks 9.9 Ba–O (2.78 to 3.00 Å), 3.7 Ca–F (2.20 to 2.22 Å), 3.7 Ca–O (2.36 to 2.48 Å) and 2.5 Ba–F (2.90 to 3.20 Å) bonds per nm², for the two new faces together.", "The slab's two sides differ, so its energy and stress are their means, and any pair of numbers is in the order of the terminations.", "The slab is bare and stoichiometric. A learned potential (PET-OMat) chose its cut.", "The remaining notes are on the crystal's structure and ground state.", "The gap in r²SCAN is typically 20 to 30% too narrow, by our tests."], "caution": "Some of these results are doubtful; see the notes after them.", "structure": {"cell": {"a": 8.765, "b": 15.895, "c": 4.416, "beta": 90.7}, "sites": [["Ba", "2a", 0, 0, 0], ["Ba", "4b", 0.0787, 0.3493, 0.9376], ["Ca", "2a", 0.3355, 0, 0.4915], ["Ca", "4b", 0.4087, 0.3056, 0.438], ["B", "2a", 0.7094, 0, 0.4642], ["B", "4b", 0.2192, 0.1629, 0.4529], ["O", "2a", 0.5911, 0, 0.6681], ["O", "4b", 0.1203, 0.0951, 0.4675], ["O", "4b", 0.1611, 0.244, 0.4469], ["O", "4b", 0.2696, 0.4252, 0.3634], ["O", "4b", 0.3756, 0.1508, 0.445], ["F", "2a", 0.3102, 0, 0.9904], ["F", "4b", 0.4001, 0.3069, 0.9365]], "relaxed_in": "r²SCAN", "starting_structure": "a calculated one from the Alexandria database", "slab": {"atoms": 105, "thickness_A": 19.0, "surface_cell": {"a": 9.08, "b": 9.86, "gamma": 64.4}}}, "values": {"mean_surface_energy_J_per_m2": null, "ionisation_energy_eV": null, "electron_affinity_eV": null}, "ground_state": {"method": "r²SCAN", "program": "dft", "energy_above_hull_meV_per_atom": 7, "magnetic_order": "none"}, "notes_on_the_results": {"notes": ["As cut, the slab has an electric field inside, from a polar cut or from charge that passes between its sides, and it wasn't relaxed. Another termination of this face needn't have one. Such a field tilts a slab's levels, and makes its energy depend on its thickness. So its figures are unreliable, and none is given as a value."], "on_the_method": {"known_error": "None applies, since it gives no value."}}, "run_times": {"this_property": ["The learned potential PET-OMat, first guess at the structure, which DFT may not use (21 atoms): 11 s on 4 vCPUs (AMD EPYC).", "The learned potential PET-OMat, screening and relaxations of candidate slabs, 5 runs (at most 128 atoms): from 3.7 min (1 face) to 19 min (12 faces) on 16 vCPUs, summing to 38 min.", "r²SCAN single point, 26 runs: from 21 s (42 atoms, 36 k-points) to 21 min (210 atoms, 24 k-points, cell with vacuum) on 16 vCPUs, summing to 1.8 h.", "r²SCAN single point, 5 runs: from 33 s to 53 s (both of those: 21 atoms, 60 k-points) on 4 vCPUs (Intel Xeon), summing to 3.5 min.", "r²SCAN relaxation in a fixed cell, 4 runs (cell with vacuum): from 34 s (42 atoms, 8 k-points, 8 steps) to 5.2 min (210 atoms, 2 k-points, 8 steps) on 16 vCPUs, summing to 8.2 min.", "r²SCAN single point with band energies, 2 runs (cell with vacuum): 2.2 min (63 atoms, 15 k-points, bands at 35 k-points) and 16 min (210 atoms, 6 k-points, bands at 14 k-points) on 16 vCPUs (Intel Xeon).", "r²SCAN single point with band energies, 2 runs (21 atoms, bands at 1 k-point): 17 s (20 k-points) and 20 s (32 k-points) on 4 vCPUs (Intel Xeon).", "HSE06 single point with band energies (21 atoms, 20 k-points, bands at 1 k-point): 31 s on 16 vCPUs (Intel Xeon).", "HSE06 single point, 2 runs (cell with vacuum): 71 s (42 atoms, 6 k-points) and 2.6 min (126 atoms, 2 k-points) on 16 vCPUs.", "Together these used 48 vCPU-hours.", "These runs were for 8 cuts of its faces together."]}}